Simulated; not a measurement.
{"formula": "Sc5Co2In2Ga", "space_group": "P4/mbm", "property": "orbital make-up of the electronic states", "method": {"name": "r²SCAN, with Löwdin's projections of the states", "program": "our DFT code", "known_error": "In our tests on 61 crystals, our DFT code and VASP agreed within 0.05 eV on a centre and 1 point on a share nine times in ten, but another choice of orbitals often changes a share by 10 to 60% of itself, and typically moves a centre by 0.1 eV, or by 0.3 for an early metal's d and 0.7 for a metal's p."}, "notes": ["Our DFT code projects the states on free atoms' orbitals, made orthogonal by Löwdin's method, and our own script averages over energy, so counts and shares are approximate.", "A shell's centre is the mean energy of the middle 80% of its filled states, over all its element's atoms, and its marks are the means around their 10% and 90% points. Its count includes its share of the bonds, so a formally empty shell has one too.", "Energies are from the Fermi level, and states are counted down to −12 eV, or −17 for Sc 3d, In 5s, In 5p, Ga 4s and Ga 4p. A shell may have gaps between its marks, so its centre is a mean and needn't be a level. Weight in a distant band can pull a mark far out, and the centre too.", "Densities of states are of both spins, and are converged to about 5%, except beside narrow peaks and in dips. Those at the Fermi level are averaged over about 0.1 eV, so beside a steep edge they take in its tail.", "The rest of the states lies in shells that aren't named, such as most elements' outer s, or in no orbital, as between the atoms. Most metals' empty p shells aren't projected on, so their neighbours' counts and shares take in part of that weight.", "The d shell of Sc is wide enough to take in part of the neighbours' states, so its weight in the filled states and at the Fermi level can be too high.", "These states are calculated without spin–orbit coupling, which would split In 5p.", "The remaining notes are on the crystal's structure and ground state.", "r²SCAN puts the magnetic metals Cr, Fe and Co too low in energy beside many of their compounds, so one that has been made can seem unstable, most of all where that element is among its competing phases.", "r²SCAN can give a metal moments that are too large, or that the real one lacks, and can choose the wrong order."], "caution": "The crystal's structure or ground state is in some doubt; see the notes after the results.", "structure": {"cell": {"a": 10.982, "c": 3.227}, "sites": [["Sc", "2c", 0, 0.5, 0.5], ["Sc", "8j", 0.073, 0.2047, 0.5], ["Co", "4g", 0.3694, 0.8694, 0], ["In", "4g", 0.173, 0.673, 0], ["Ga", "2a", 0, 0, 0]], "relaxed_in": "r²SCAN", "starting_structure": "a calculated one from the Alexandria database"}, "values": {"filled_shells": {"Sc 3d": {"electrons_per_atom": 1.9, "centre_eV": -1.69, "lower_mark_eV": -4.1, "upper_mark_eV": -0.3}, "Co 3d": {"electrons_per_atom": 8.0, "centre_eV": -1.78, "lower_mark_eV": -2.6, "upper_mark_eV": -0.9}, "In 5s": {"electrons_per_atom": 1.2, "centre_eV": -5.82, "lower_mark_eV": -7.4, "upper_mark_eV": -2.6}, "In 5p": {"electrons_per_atom": 2.5, "centre_eV": -2.44, "lower_mark_eV": -5.4, "upper_mark_eV": -0.6}, "Ga 4s": {"electrons_per_atom": 1.3, "centre_eV": -6.34, "lower_mark_eV": -7.9, "upper_mark_eV": -3.5}, "Ga 4p": {"electrons_per_atom": 2.7, "centre_eV": -1.86, "lower_mark_eV": -4.9, "upper_mark_eV": -0.4}}, "states_at_the_fermi_level_per_eV_per_atom": 0.57, "mean_states_per_eV_per_atom_in_ranges_from_the_fermi_level": {"−1.5 to 0 eV": 0.88, "−0.3 to 0 eV": 0.5, "0 to 0.3 eV": 0.62, "0 to 1.5 eV": 0.64}, "shares_at_the_fermi_level_percent": {"Sc 3d": 58, "In 5p": 12, "Ga 4p": 9, "Co 3d": 8, "In 5s": 1, "the rest": 12}, "states_at_the_fermi_level_per_eV_per_atom_of_its_element": {"Sc 3d": 0.66, "Co 3d": 0.22, "In 5s": 0.027, "In 5p": 0.34, "Ga 4s": 0.015, "Ga 4p": 0.53}}, "ground_state": {"method": "r²SCAN", "program": "our DFT code", "energy_above_hull_meV_per_atom": 119, "magnetic_order": "antiferromagnetic", "kind_of_order_is_decided_in_this_method": false}, "notes_on_the_results": {"notes": ["Within 1.5 eV of the Fermi level the density of states, per eV and atom and averaged over about 0.1 eV, is highest (1.77) at the lower end of that range. Within 1.5 eV of the Fermi level it is lowest (0.45) at +0.40 eV.", "The remaining notes are on the crystal's structure and ground state.", "The magnetic order is undecided, since the lowest states are too close to rank with confidence."]}, "run_times": {"this_property": ["Our DFT code, r²SCAN single point with density of states (20 atoms, 176 k-points, 720-point k-mesh for the density of states, spin-polarised): 6.3 min on 16 vCPUs (Intel Xeon)."]}}